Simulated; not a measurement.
{"formula": "Bi2WO6", "space_group": "Aea2", "property": "elastic stiffness", "method": {"name": "r²SCAN, from the stresses under small strains with the atoms relaxed, at 0 K", "program": "dft", "known_error": "In our tests of r²SCAN on semiconductors and insulators without moments, the bulk modulus was typically 6% from the measured one (167 crystals), and the shear modulus 4%, mostly too high (57)."}, "notes": ["The values leave out spin–orbit coupling."], "caution": "Some of these results are doubtful; see the notes after them.", "structure": {"cell": {"a": 5.496, "b": 16.562, "c": 5.518}, "sites": [["Bi", "8b", 0.0246, 0.1733, 0], ["W", "4a", 0, 0, 0.463], ["O", "8b", 0.0774, 0.1071, 0.3889], ["O", "8b", 0.2341, 0.2494, 0.7131], ["O", "8b", 0.2434, 0.4795, 0.1703]], "relaxed_in": "r²SCAN", "starting_structure": "a calculated one from the Materials Project"}, "values": {"bulk_modulus_GPa": null, "shear_modulus_GPa": null, "young_modulus_GPa": null, "poisson_ratio": null, "elastically_stable": null, "elastic_constants_GPa": null, "density_g_per_cm3": 9.23}, "measured": ["Measured on Bi2WO6 (Pca21): density 9.5 g/cm³."], "ground_state": {"method": "r²SCAN", "program": "dft", "energy_above_hull_meV_per_atom": 0, "magnetic_order": "none"}, "notes_on_the_results": {"notes": ["A strain of about 1% moves atoms by up to 0.26 Å, too far for the stresses to be taken as linear in it, so there are no reliable elastic constants. The crystal is very soft along that motion, or unstable. Atoms of the site O3, counting that element's sites in the structure's order, move furthest, one of them roughly along [101], under the strain ε₁ = −1%, ε₄ = +1.5% (x along a and y in the plane of a and b).", "A linear fit to the stresses all the same gives, in GPa, C₁₁ = 140, C₁₂ = 51.9, C₁₃ = 13.0, C₂₂ = 107, C₂₃ = 26.9, C₃₃ = 144, C₄₄ = 34.6, C₅₅ = 39.7, C₆₆ = 72.1 (atoms relaxed under strains of about 1%, x along a and y in the plane of a and b). Hill's mean of those gives a bulk modulus of 63.8 GPa and a shear modulus of 46.7 GPa. These numbers may be far off, and don't count as results.", "The remaining notes are on the crystal's structure and ground state.", "Without spin–orbit coupling, a wide gap in r²SCAN of an oxide of Bi is typically within about 10% of the measured edge of absorption."]}, "run_times": {"this_property": ["r²SCAN relaxation in a fixed cell for the elastic constants, 6 runs (18 atoms, 72 k-points): from 66 s (8 steps) to 3.0 min (13 steps) on 16 vCPUs, summing to 12 min."]}}